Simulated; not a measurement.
{"subject": "Segregation of Cu in place of Mo to the coincidence interface of tetragonal MoSi2(110) with Ta-terminated WC-type TaN(0001)", "series": ["Guests in place of Mo at the coincidence interface of tetragonal MoSi2(110) with Ta-terminated WC-type TaN(0001), in which the guest changes", "Cu in place of Mo at the interfaces of MoSi2 (C11b), in which the other material or the faces that meet changes"], "method": "Plane-wave PAW r²SCAN, at a cutoff of 510 eV, with no spin–orbit coupling, zero-point energy or entropy. The periodic cell has 135 sites and one guest for every 0.71 nm² of the interface, 9.0 Å from its images. Its size is fixed, and its second interface, whose atoms are held, is 13.6 Å away across the MoSi2. The learned potential PET-MAD proposed forms at the interface from 45 starts. r²SCAN relaxed 5 of those forms, mostly the likeliest to be lowest. The perfect crystal, in a cell of 81 sites, was searched likewise. Throughout, the perfect crystal included, the guest replaces one Mo atom. It may prefer another sort of site, which isn't compared here. A guest beside a vacancy wasn't tried, and a large one may lie lower there. Nor was it tried on the sites of the TaN or inside that, where it may lie lower. Relaxations ran to 0.015 eV/Å, looser than the program's default, on 6 k-points with a Gaussian smearing of 0.25 eV. Each energy is a single point on 34 k-points, at a smearing of 0.15 eV, with a search for lower electronic states, extrapolated to no smearing. In those the program solves a few k-points and interpolates to the rest, which isn't its default, and the search's trials take a coarser mesh. The other cells' meshes are about as dense. The other methods are such single points on r²SCAN's lowest structures, scaled to their own volume of MoSi2: PBEsol (480 eV, lengths × 0.9978) and RPBE (480 eV, lengths × 1.0101). Neighbours are an element's atoms up to 1.25 times as far as its nearest. A segregation energy is a form's energy less that of the guest's lowest form in the perfect crystal, so a negative one means that the interface binds it. The perfect crystal's lowest form was also relaxed in r²SCAN in a cell of 432 sites. That changes its lowest energy by -0.04 eV in r²SCAN, -0.04 eV in PBEsol and -0.03 eV in RPBE, and the segregation energies count from there. Whether the guest would dissolve or precipitate isn't tested.", "known_errors": "In our tests on 6 cases at interfaces, twice the area moved the lowest segregation energy by 0.04 eV on average (8% of the mean size, and at most 0.11 eV), and the change in the work of separation by 0.07 eV on average (8% of the mean size, and at most 0.18 eV). Harder searches on other potentials found a form over 0.05 eV lower, in the bulk or at the interface, in none of 20 random cases, and on the faces in 4 of 20. None of those tests had a compound wire or SiO2. In MoSi2 and WSi2 a defect's energy can converge slowly with the cell's size. So a weak binding's sign may differ at a lower coverage. ", "lab_check": "Too few measurements could be compared to pass or fail our segregation energies at interfaces. Against the only one, a loosely measured enthalpy at Al's interface with Al₂O₃, r²SCAN bound the guest too weakly, by 57% of the measured size.", "clean_interface": {"method": "r²SCAN", "surface_cells_of_wire_and_partner": [4, 9], "angle_between_their_shortest_lattice_vectors_deg": 0.1, "wire_strain_percent": 0, "partner_principal_strains_percent": [2.8, 2.5], "wire_thickness_A": 13.6, "partner_thickness_A": 11.0, "wire_atoms_in_a_full_layer": 12, "wire_atoms_added_at_the_interface": 0, "wires_outer_layers": [{"atoms": 12, "spacing_from_the_partners_first_layer_A": 2.36}], "pairs_across_the_interface": {"Mo-N": {"shortest_A": 3.85}, "Mo-Ta": {"shortest_A": 2.56, "within_3.89_A": {"pairs_per_nm2": 24.0, "mean_A": 3.26}}, "Si-N": {"shortest_A": 3.72}, "Si-Ta": {"shortest_A": 2.53, "within_3.37_A": {"pairs_per_nm2": 25.4, "mean_A": 2.82}}}, "work_of_separation_J_m2": 4.58, "work_of_parting_one_layer_within_the_wire_J_m2": 3.77, "found_by": "learned potentials' searches over translations and the number of the wire's formula units, with the lowest forms relaxed in r²SCAN. The orientation and termination were chosen, and the interface was kept sharp."}, "in_the_perfect_crystal": [{"form": "in place of Mo", "r²SCAN": {"site_without_the_guest": {"neighbours": "10 Si at a mean 2.60 Å and 4 Mo at a mean 3.20 Å", "Voronoi_volume_A3": 13.3}, "guest_to_neighbours_A": {"Si": [2.61, 2.61, 2.62, 2.62, 2.62, 2.62, 2.63, 2.63, 2.65, 2.65], "Mo": [3.21, 3.21, 3.23, 3.23]}, "guest_Voronoi_volume_A3": 13.6, "largest_move_of_the_host_A": 0.03, "guest_Bader_charge_e": 0.01, "guest_Hirshfeld_moment_muB": 0.0}, "PBEsol": {"guest_Hirshfeld_moment_muB": 0.0}, "RPBE": {"guest_Hirshfeld_moment_muB": 0.0}}], "at_the_interface": [{"form": "in place of Mo, 1.2 Å from the plane (the roomiest site)", "such_places_per_nm2": 1.41, "r²SCAN": {"site_without_the_guest": {"neighbours": "8 Si at a mean 2.63 Å, 1 Ta at a mean 2.56 Å and 2 Mo at a mean 3.19 Å", "Voronoi_volume_A3": 14.4}, "guest_off_that_site_A": 0.49, "guest_to_neighbours_A": {"Si": [2.31, 2.32, 2.63, 2.64, 2.64, 2.66, 2.74, 2.75], "Ta": [2.66], "Mo": [2.9, 2.94]}, "guest_Voronoi_volume_A3": 13.3, "largest_move_of_the_host_A": 0.3, "guest_Bader_charge_e": -0.51, "guest_Hirshfeld_moment_muB": 0.0, "segregation_energy_eV": -2.41}, "PBEsol": {"guest_Hirshfeld_moment_muB": 0.0}, "RPBE": {"guest_Hirshfeld_moment_muB": 0.0}}, {"form": "in place of Mo, 1.2 Å from the plane", "such_places_per_nm2": 1.41, "r²SCAN": {"site_without_the_guest": {"neighbours": "8 Si at a mean 2.61 Å, 3 Ta at a mean 3.04 Å and 2 Mo at a mean 3.20 Å", "Voronoi_volume_A3": 14.2}, "guest_to_neighbours_A": {"Si": [2.45, 2.51, 2.52, 2.56, 2.57, 2.65, 2.67, 2.93], "Ta": [2.82, 3.03, 3.37], "Mo": [3.08, 3.09]}, "guest_Voronoi_volume_A3": 14.0, "largest_move_of_the_host_A": 0.22, "guest_Bader_charge_e": -0.19, "guest_Hirshfeld_moment_muB": 0.0, "segregation_energy_eV": -1.15}}, {"form": "in place of Mo, 1.2 Å from the plane", "such_places_per_nm2": 1.41, "r²SCAN": {"site_without_the_guest": {"neighbours": "8 Si at a mean 2.61 Å, 3 Ta at a mean 3.01 Å and 2 Mo at a mean 3.20 Å", "Voronoi_volume_A3": 14.2}, "guest_to_neighbours_A": {"Si": [2.45, 2.48, 2.49, 2.58, 2.61, 2.68, 2.74, 2.89], "Ta": [2.87, 2.89, 3.19], "Mo": [3.1, 3.18]}, "guest_Voronoi_volume_A3": 14.0, "largest_move_of_the_host_A": 0.2, "guest_Bader_charge_e": -0.21, "guest_Hirshfeld_moment_muB": 0.0, "segregation_energy_eV": -1.09}}, {"form": "in place of Mo, 1.2 Å from the plane", "such_places_per_nm2": 1.41, "r²SCAN": {"site_without_the_guest": {"neighbours": "8 Si at a mean 2.59 Å, 3 Ta at a mean 3.07 Å and 2 Mo at a mean 3.17 Å", "Voronoi_volume_A3": 14.2}, "guest_to_neighbours_A": {"Si": [2.46, 2.47, 2.47, 2.53, 2.54, 2.62, 2.63, 2.84], "Ta": [2.91, 3.11, 3.39], "Mo": [2.97, 3.11]}, "guest_Voronoi_volume_A3": 13.9, "largest_move_of_the_host_A": 0.19, "guest_Bader_charge_e": -0.17, "guest_Hirshfeld_moment_muB": 0.0, "segregation_energy_eV": -0.54}}, {"form": "in place of Mo, 3.5 Å from the plane (the tightest site)", "such_places_per_nm2": 1.41, "r²SCAN": {"site_without_the_guest": {"neighbours": "10 Si at a mean 2.61 Å and 4 Mo at a mean 3.19 Å", "Voronoi_volume_A3": 13.2}, "guest_to_neighbours_A": {"Si": [2.42, 2.47, 2.49, 2.56, 2.61, 2.62, 2.62, 2.68, 2.74, 3.03], "Mo": [3.0, 3.05, 3.31, 3.45]}, "guest_Voronoi_volume_A3": 13.2, "largest_move_of_the_host_A": 0.18, "guest_Bader_charge_e": -0.04, "guest_Hirshfeld_moment_muB": 0.0, "segregation_energy_eV": 0.03}}], "lowest_form": {"segregation_energy_eV": {"r²SCAN": -2.41, "PBEsol": -2.28, "RPBE": -2.11}, "agreement": "The methods agree on the sign. In r²SCAN, PBEsol and RPBE the interface binds the guest. They span 0.30 eV, or 12% of the largest."}, "cohesion": {"method": "The cell is parted between its two materials by 13 Å of vacuum, with a dipole correction, and relaxed. The change in the work of separation is the guest's energy on the faces less that in its lowest form at the interface (Rice and Wang's measure), so a positive one strengthens it and a negative one embrittles it. This is ideal brittle parting, with no plasticity, and it matters only as far as the guest gathers there. r²SCAN relaxed 2 of the potential's forms on the faces. The two materials stay joined at the cell's second interface.", "lab_check": "This sort missed its lab check, of the sign of a guest's effect on adhesion. With the guest in the lowest form that counted on either face, r²SCAN (in some cases r²SCAN+rVV10) had the right sign in 12 of 13 cases where it lowers a measured adhesion, and in 6 of 11 where it raises one (3 of 11 before we found values on oxides' faces unsound, and stopped counting them). With the guest kept on the wire's face those were 9 of 13 and 9 of 11. Most of the measurements are loose, and a bare face can be far more reactive than a real one.", "doubts": ["Some of these results are doubtful; see the notes after them."], "with_the_guest_on_the_face_of_the_wire": {"form": "in place of Mo, 0.3 Å beneath the outermost plane of the face of MoSi2, though open to the vacuum", "r²SCAN": {"site_without_the_guest": {"neighbours": "8 Si at a mean 2.58 Å and 2 Mo at a mean 3.15 Å"}, "guest_to_neighbours_A": {"Si": [2.4, 2.4, 2.65, 2.65, 2.65, 2.65, 2.66, 2.66], "Mo": [2.98, 2.98]}, "largest_move_of_the_host_A": 0.09, "guest_Bader_charge_e": -0.21, "guest_Hirshfeld_moment_muB": 0.0, "change_in_work_function_eV": 0.28, "segregation_energy_eV": -3.02}, "PBEsol": {"guest_Hirshfeld_moment_muB": 0.0}, "RPBE": {"guest_Hirshfeld_moment_muB": 0.0}, "change_in_work_of_separation_eV_per_guest": {"r²SCAN": -0.62, "PBEsol": -0.6, "RPBE": -0.58}, "at_this_coverage": {"r²SCAN": {"J_m2": -0.14, "percent_of_the_clean_work": -3.1}}, "agreement": "The methods agree on the sign. In r²SCAN, PBEsol and RPBE it lowers the work of separation of the interface. They span 0.04 eV, or 6% of the largest."}, "with_the_guest_on_the_face_of_the_other_material": {"form": "1.9 Å beyond the outermost plane of the face of TaN, with one Mo site left empty on the other face", "r²SCAN": {"site_without_the_guest": {"neighbours": "8 Si at a mean 2.58 Å and 2 Mo at a mean 3.15 Å"}, "guest_to_neighbours_A": {"Ta": [2.59, 2.59, 2.59], "N": [3.33]}, "largest_move_of_the_host_A": 0.06, "guest_Bader_charge_e": -0.45, "guest_Hirshfeld_moment_muB": 0.08, "change_in_work_function_eV": -0.45, "segregation_energy_eV": -1.96}, "PBEsol": {"guest_Hirshfeld_moment_muB": 0.0}, "RPBE": {"guest_Hirshfeld_moment_muB": 0.0}, "change_in_work_of_separation_eV_per_guest": {"r²SCAN": 0.44, "PBEsol": 0.55, "RPBE": 0.16}, "at_this_coverage": {"r²SCAN": {"J_m2": 0.1, "percent_of_the_clean_work": 2.2}}, "agreement": "The methods agree on the sign. In r²SCAN, PBEsol and RPBE it raises the work of this parting, which isn't the easiest. They span 0.39 eV, or 71% of the largest."}, "notes_on_the_results": {"doubts": ["In r²SCAN, on the faces, the cell without the guest is magnetic, which may be an artefact.", "The clean MoSi2 parts more easily within itself, so this isn't where the joint would break, and its own atoms may also gain by staying on the other face."]}}, "structure": {"about": "The lowest form at the interface, relaxed in r²SCAN, in Å, from the guest outwards. The interface is normal to z.", "cell": [[9.035, 0.0, 0.0], [4.496, 7.837, 0.0], [-0.118, 0.205, 24.664]], "atoms": "Cu 0.00 0.00 0.00; Si -1.12 -0.61 -1.93; Si 1.14 0.70 -1.90; Si 0.05 -2.57 0.59; Si 2.23 1.27 0.60; Si -2.21 1.32 0.58; Ta 0.03 -0.06 2.66; Si -2.24 -1.32 0.58; Si 2.30 -1.36 0.57; Si -0.03 2.69 0.57; Mo 1.14 -1.91 -1.85; Mo -1.12 1.99 -1.85; Si -1.11 -3.22 -1.83; Si -3.38 0.69 -1.83; Si 3.40 -0.60 -1.84; Si 1.14 3.30 -1.84; Ta -1.47 2.54 2.82; Ta 1.49 2.55 2.81; Ta -3.00 -0.06 2.81; Ta 3.01 -0.07 2.81; Mo 0.01 0.07 -4.13; Ta 1.53 -2.64 2.81; Ta -1.50 -2.66 2.82; Mo -3.35 -1.91 -1.86; Mo 3.37 1.99 -1.86; Mo -4.51 0.02 0.41; N -1.48 0.79 4.22; Mo 2.27 3.92 0.41; N 1.51 0.79 4.23; N 0.02 -1.80 4.22; Si 0.03 -2.54 -4.11; Si 2.26 -1.24 -4.12; Si -2.24 1.38 -4.12; Si -2.26 -1.24 -4.16; Si -0.01 2.67 -4.12; Si 2.28 1.38 -4.15; Si -4.52 -2.61 0.15; Si 4.54 2.64 0.17; N 0.01 3.41 4.23; N -2.99 -1.81 4.23; N 3.03 -1.81 4.23; Ta 0.01 -0.09 5.62; Ta -4.47 -2.65 2.68; Ta 4.52 2.55 2.69; Mo -2.24 -3.85 -4.12; Mo 2.28 -3.85 -4.13; Mo 4.53 0.07 -4.12; N 3.01 3.41 4.22; N 4.53 0.79 4.22; Ta -1.50 2.52 5.63; Ta 1.51 2.52 5.65; Ta -3.00 -0.09 5.64; Ta 3.02 -0.09 5.65; Ta 1.52 -2.70 5.64; Ta -1.49 -2.70 5.65; Si -1.11 -0.54 -6.41; Si 1.12 0.75 -6.41; Si -4.48 -2.53 -4.13; Si 4.50 2.67 -4.12; Mo 1.15 -1.86 -6.38; Si -5.66 -3.24 -1.91; Mo -1.13 2.06 -6.40; Si 5.68 3.32 -1.90; Si -1.13 -3.18 -6.38; N -1.49 0.76 7.06; Si 3.42 -0.54 -6.38; Si -3.38 0.75 -6.38; N 1.51 0.76 7.08; Si 1.13 3.37 -6.38; N 0.01 -1.84 7.07; Mo -3.38 -1.86 -6.39; Mo 3.39 2.06 -6.39; Ta 4.52 2.53 5.62; Ta -4.50 -2.70 5.63; Mo -6.76 -3.91 0.38; N 0.00 3.39 7.07; N -3.00 -1.85 7.08; N 3.03 -1.84 7.07; N 6.03 3.41 4.21; N 3.01 3.38 7.08; N 4.52 0.76 7.07; Ta 0.01 -0.12 8.51; Mo 0.01 0.12 -8.65; Si 0.04 -2.47 -8.60; Ta -1.51 2.50 8.47; Si 2.24 -1.20 -8.60; Ta 1.51 2.49 8.51; Ta -3.00 -0.12 8.50; Si -2.26 -1.17 -8.67; Ta 1.52 -2.73 8.49; Ta 3.03 -0.12 8.52; Si 2.27 1.45 -8.67; Ta -1.49 -2.73 8.53; Si 0.00 2.73 -8.69; Si -5.64 -3.18 -6.41; Si -2.23 1.44 -8.72; Si 5.66 3.37 -6.40; Mo -2.25 -3.79 -8.64; Mo 2.29 -3.80 -8.68; Mo 4.53 0.15 -8.65; N 6.02 3.38 7.05; Ta 4.51 2.50 8.48; Ta -4.50 -2.74 8.50; N -1.50 0.74 9.91; N 1.52 0.74 9.92; Si -4.51 -2.48 -8.67; N 0.02 -1.87 9.95; Si 4.52 2.74 -8.68; N -0.01 3.33 9.90; N 3.05 -1.88 9.92; N -3.00 -1.88 9.96; N 3.01 3.33 9.95; N 4.53 0.72 9.91; Si -1.15 -0.56 -11.00; Mo 1.10 -1.81 -10.89; Si 1.20 0.74 -11.01; Mo -1.01 2.05 -10.91; Si -1.07 -3.11 -10.68; Si 3.37 -0.52 -10.68; Ta 0.04 -0.06 11.37; Mo -3.42 -1.77 -10.90; Si -3.44 0.87 -11.02; Si 1.17 3.52 -11.00; Mo 3.38 2.16 -10.91; Ta -1.62 2.55 11.26; Ta 1.46 2.39 11.40; Ta -2.95 -0.14 11.37; Ta 1.55 -2.73 11.32; Ta 3.07 -0.14 11.46; Ta -1.48 -2.77 11.47; N 5.97 3.37 9.84; Ta 4.51 2.44 11.31; Ta -4.49 -2.80 11.37; Si -5.72 -3.08 -11.03; Si 5.71 3.41 -11.13"}, "run_times": ["relaxations with the learned potential PET-MAD, which propose the guest's sites, 3 runs (81 to 135 atoms): 52 to 200 s each on 16 vCPUs (AMD EPYC).", "r²SCAN relaxation, 10 runs (81 to 135 atoms): 67 to 1,723 s each on 8 vCPUs (AMD EPYC, Intel Xeon).", "r²SCAN single point, with a search for lower electronic states, in the DFT code, 4 runs (81 atoms): 231 to 467 s each on 8 vCPUs (AMD EPYC, Intel Xeon).", "PBEsol stresses of the perfect crystal, for its lattice, in the DFT code (3 atoms): 20 s on 16 vCPUs (AMD EPYC).", "PBEsol single point, with a search for lower electronic states, in the DFT code, 4 runs (81 atoms): 82 to 722 s each on 8 vCPUs (AMD EPYC, Intel Xeon).", "RPBE stresses of the perfect crystal, for its lattice, in the DFT code (3 atoms): 19 s on 16 vCPUs (AMD EPYC).", "RPBE single point, with a search for lower electronic states, in the DFT code, 4 runs (81 atoms): 97 to 234 s each on 8 vCPUs (AMD EPYC, Intel Xeon).", "r²SCAN single point, with a search for lower electronic states, in the DFT code, 6 runs (135 atoms): 653 to 1,531 s each on 16 vCPUs (AMD EPYC, Intel Xeon).", "PBEsol single point, with a search for lower electronic states, in the DFT code (135 atoms): 618 s on 16 vCPUs (Intel Xeon).", "PBEsol single point, with a search for lower electronic states, in the DFT code, 2 runs (135 atoms): 23 to 97 s each on one H200.", "RPBE single point, with a search for lower electronic states, in the DFT code (135 atoms): 391 s on 16 vCPUs (AMD EPYC).", "RPBE single point, with a search for lower electronic states, in the DFT code, 2 runs (135 atoms): 31 to 83 s each on one H200.", "r²SCAN relaxation, in which at least one calculation stopped for want of memory, 4 runs: 519 to 716 s each on 8 vCPUs (AMD EPYC, Intel Xeon).", "r²SCAN relaxation (135 atoms): 16 s on one H200.", "r²SCAN relaxation, 4 runs (135 to 432 atoms): 16 to 25 s each on one H100.", "r²SCAN single point, with a search for lower electronic states, in the DFT code (135 atoms): 166 s on one H200.", "r²SCAN single point, with a search for lower electronic states, in the DFT code, in which at least one calculation stopped for want of memory, 2 runs: 136 to 393 s each on 16 vCPUs (AMD EPYC, Intel Xeon).", "r²SCAN single point, with a search for lower electronic states, in the DFT code, 2 runs (135 atoms): 1,992 to 6,174 s each on 32 vCPUs (AMD EPYC, Intel Xeon).", "PBEsol single point, with a search for lower electronic states, in the DFT code, 4 runs (135 to 432 atoms): 31 to 70 s each on one H100.", "RPBE single point, with a search for lower electronic states, in the DFT code, 4 runs (135 to 432 atoms): 32 to 74 s each on one H100.", "rev-vdW-DF2 stresses of the perfect crystal, for its lattice, in the DFT code (3 atoms): 36 s on 16 vCPUs (Intel Xeon).", "rev-vdW-DF2 single point, with a search for lower electronic states, in the DFT code, 2 runs (81 atoms): 104 to 126 s each on 8 vCPUs (AMD EPYC).", "r²SCAN single point, with a search for lower electronic states, in the DFT code, 2 runs (432 atoms): 64 to 69 s each on one H100.", "rev-vdW-DF2 single point, with a search for lower electronic states, in the DFT code, 2 runs (432 atoms): 35 to 36 s each on one H100."]}